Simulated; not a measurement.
{"material": "amorphous SiO₂/largely crystalline HfO₂ with an oxide layer of 50% Mo and 50% Pr", "family": "dipole layers between amorphous silica and largely crystalline hafnia", "design": {"dopant": "Pr", "codopant": "Mo", "share": 50}, "added_cations_1e14_per_cm2": {"Mo": 3.63, "Pr": 3.63}, "method": "Learned potentials made this structure. NEP89 quenched the two films, and PET-MAD relaxed them, and then, with every mass set to 25 u, melted the middle of the stack at 5000 K, held it at 3200 K for 4.5 ps, cooled it to 1400 K in 9 ps and then to 100 K, and relaxed it. r²SCAN in our DFT code at 500 eV (PAW, Γ point, dipole correction) then relaxed it for up to 12 steps, towards 0.12 eV/Å. Atoms tagged 0 stayed where the potentials put them, and those tagged 2 moved as one body. The undoped stacks' and crystalline oxides' values were calculated beforehand in our DFT code, with the same PAW files. A threshold shift is the vacuum step of a blank, which is the same stack with a layer of HfO₂, less this stack's. The learned potential is poor for open 4f shells, so it melted La in place of Pr, and only the DFT relaxation tells the two apart. There Pr is trivalent, with its 4f electrons held in the core, so their levels are left out of the gap.", "check_against_measurements": "This method missed its check: for six elements, differences between mean shifts were 0.32 V off, where 0.25 was allowed and predicting no change gives 0.44. That supports a large change's direction, and not its size. The other quantities are unchecked. No measured shift was compared for Mo. No measured shift was compared for Pr.", "limits": "There is no silicon channel, gate metal or fixed charge, and the layer was put at the interface by hand. The potentials have no explicit long-range electrostatics. PET-MAD's energies favour large dipoles more than r²SCAN's do, so it probably exaggerates differences between layers. The slab's free faces can set its gap. The melt's height is fixed by an assumed volume for each oxide, which the added thickness mostly repeats.", "note": "This is one small glass. Its step scatters from glass to glass by 0.6 to 1.2 V, depending on the layer, so only the mean of many is a prediction. A state's shares are as our DFT code divides it among the atoms, and another division would give other shares.", "caution": "Some of these results are doubtful; see the notes after them.", "zero_of_the_shifts": "The blank only adds HfO₂ to HfO₂, which should shift nothing, yet its vacuum step lies 0.26 ± 0.05 V from that of the stack with no layer, for an unknown cause. So the zero of these shifts is unsure by about that much, and those from the blank were mostly more negative than the measured ones.", "threshold_shift_of_all_cells_V": {"mean": -0.447, "standard_error": 0.077, "cells": 127, "mean_from_the_stack_with_no_layer": -0.185}, "r2SCAN": {"vacuum_step_hafnia_less_silica_eV": -0.61, "slab_gap_eV": 2.196, "highest_filled_state_shares": {"Si": 0.0, "O": 0.95, "Hf": 0.04, "Mo": 0.0, "Pr": 0.0}, "lowest_empty_state_shares": {"Si": 0.02, "O": 0.38, "Hf": 0.0, "Mo": 0.58, "Pr": 0.02}, "threshold_shift_V": -0.241, "largest_force_left_eV_per_angstrom": 0.096, "dopants": {"Mo": {"effective_coordination_number": 3.91, "oxygen_bond_angstrom": 1.772, "share_of_its_oxygens_on_Si": 0.35, "share_of_its_oxygens_on_Hf": 0.18}, "Pr": {"effective_coordination_number": 5.97, "oxygen_bond_angstrom": 2.441, "share_of_its_oxygens_on_Si": 0.14, "share_of_its_oxygens_on_Hf": 0.68}}, "Si_O_Si_bridges": 44, "oxygens_on_one_Si": 8, "O_O_bonds": 0}, "structure_from_the_learned_potentials": {"cell_angstrom": [10.5, 10.5, 30.0], "elements": "Si O Si O O O O O O Si O O O O Si Si O Si O Si O O O O Si O Si Si O O Si O O Si Si Si O O O Si O Si O O O Si Si Si Si O O O O O O O O O O O Si Si O O Si O O Si O O O O O O O Hf Hf O O Hf O O O Hf O O Hf O Hf O O Hf O Hf O O Hf Hf O O Hf O O Hf O O O O Hf Hf Hf O O O O O Hf O Hf O O O O O O O O Hf Hf O O O Hf Hf Hf O O O O O O Hf Hf O O O Mo O O O O O O O Mo O O Pr Pr Mo Mo O O O O O O Pr Pr O", "tags": "00010100001101010001111001111001111101100101001000011001000111011110001111212111112121212121211111221211212122221112212222211211122122121222122211111111111111111111111111", "positions_angstrom": [[9.522, 5.212, 6.348], [1.116, 10.161, 7.558], [8.882, 2.516, 6.341], [10.131, 9.846, 13.004], [2.77, 6.05, 5.515], [1.317, 5.953, 17.354], [8.828, 3.955, 5.564], [6.67, 3.954, 8.914], [2.35, 8.626, 5.633], [1.227, 9.735, 5.968], [0.505, 7.522, 12.375], [9.494, 5.192, 12.518], [7.623, 1.512, 6.074], [4.39, 8.199, 10.078], [9.323, 7.994, 6.287], [3.406, 4.42, 9.08], [2.025, 3.406, 5.253], [4.542, 7.228, 8.798], [2.175, 1.933, 7.304], [2.879, 0.35, 11.068], [8.337, 2.786, 12.283], [0.789, 1.837, 9.473], [2.54, 1.886, 11.455], [5.944, 7.46, 7.98], [6.15, 8.318, 6.6], [4.362, 10.468, 11.553], [9.689, 6.685, 11.948], [9.751, 7.949, 9.41], [2.794, 0.256, 9.438], [8.635, 5.38, 7.715], [1.447, 2.0, 5.846], [6.255, 9.96, 9.963], [6.311, 2.159, 10.771], [5.224, 9.249, 10.964], [9.404, 3.842, 11.648], [1.47, 2.787, 10.631], [1.71, 0.561, 5.125], [4.276, 3.099, 9.4], [5.922, 8.49, 12.205], [3.375, 7.465, 6.084], [9.518, 6.581, 5.505], [7.554, 1.544, 11.573], [7.717, 8.217, 6.18], [4.289, 5.739, 9.412], [3.365, 7.484, 7.709], [2.111, 4.739, 6.229], [0.505, 9.12, 11.889], [8.258, 4.146, 8.69], [6.875, 0.624, 7.24], [3.033, 4.495, 7.524], [9.944, 7.774, 7.794], [8.456, 0.575, 10.659], [0.345, 3.171, 11.694], [5.924, 9.937, 6.692], [8.842, 2.826, 7.939], [8.249, 8.472, 9.699], [4.935, 7.755, 5.628], [0.576, 4.932, 6.727], [10.242, 9.147, 5.599], [0.148, 9.038, 10.249], [7.814, 9.997, 9.613], [5.804, 2.668, 9.33], [5.98, 1.523, 8.232], [9.783, 6.596, 10.312], [4.927, 10.247, 15.694], [8.929, 4.137, 10.146], [6.493, 6.559, 14.388], [1.67, 0.915, 8.456], [10.326, 1.927, 5.969], [8.086, 10.448, 8.085], [2.093, 4.159, 10.008], [1.977, 9.774, 11.847], [4.89, 8.925, 20.737], [1.699, 8.541, 16.102], [1.437, 4.66, 24.87], [1.418, 10.412, 19.492], [8.442, 6.105, 23.34], [1.411, 1.132, 21.148], [0.748, 1.361, 14.956], [10.221, 7.846, 20.774], [7.165, 3.684, 18.822], [5.029, 1.091, 21.176], [6.685, 2.269, 22.864], [10.161, 2.548, 20.787], [1.43, 2.217, 24.807], [8.435, 8.865, 20.914], [3.186, 3.512, 24.446], [1.479, 6.365, 21.236], [6.687, 3.519, 24.45], [10.146, 3.895, 19.012], [4.94, 9.911, 24.867], [3.213, 2.523, 20.698], [10.184, 7.512, 22.849], [3.189, 7.729, 20.765], [8.436, 1.094, 21.152], [6.831, 6.449, 19.108], [2.761, 7.594, 17.417], [5.013, 10.409, 19.382], [6.69, 10.239, 23.053], [8.443, 9.917, 24.864], [8.495, 10.291, 19.397], [3.19, 4.983, 23.055], [3.464, 0.268, 15.2], [6.664, 7.701, 20.731], [10.186, 10.238, 23.043], [2.911, 3.802, 19.106], [3.185, 2.262, 22.859], [5.013, 3.558, 20.672], [4.94, 0.854, 23.344], [10.19, 8.766, 24.433], [1.438, 0.851, 23.332], [10.179, 2.266, 22.853], [1.497, 8.933, 20.988], [6.713, 1.09, 19.172], [8.335, 6.358, 21.224], [8.438, 2.224, 24.816], [4.94, 6.102, 23.343], [8.452, 3.684, 21.008], [3.191, 8.764, 24.437], [6.7, 7.517, 22.858], [3.193, 7.511, 22.854], [3.192, 10.235, 23.046], [4.934, 4.663, 24.875], [2.957, 6.436, 19.204], [6.772, 9.047, 19.044], [1.439, 7.469, 24.802], [8.658, 5.76, 17.326], [1.369, 5.082, 19.584], [8.469, 5.171, 19.54], [8.45, 7.473, 24.815], [6.689, 4.99, 23.061], [10.181, 6.392, 19.425], [8.438, 0.858, 23.338], [1.439, 6.097, 23.336], [6.741, 2.477, 20.687], [4.933, 2.22, 24.82], [8.015, 8.714, 14.948], [4.945, 7.47, 24.813], [8.439, 4.668, 24.871], [10.189, 4.984, 23.05], [4.933, 6.427, 21.143], [6.695, 8.767, 24.443], [10.185, 3.513, 24.442], [1.441, 9.911, 24.857], [8.351, 7.47, 12.526], [3.281, 1.026, 19.315], [6.982, 8.006, 13.673], [7.003, 0.824, 12.942], [1.368, 3.66, 21.046], [10.097, 6.775, 15.169], [8.672, 0.101, 17.288], [4.988, 9.888, 17.258], [4.591, 6.912, 17.067], [10.265, 9.185, 19.153], [10.231, 5.635, 16.455], [1.469, 0.56, 17.425], [10.12, 1.252, 19.232], [4.906, 4.981, 18.857], [6.65, 7.885, 17.039], [2.156, 1.344, 15.988], [6.681, 2.137, 14.267], [10.301, 3.991, 15.917], [2.774, 2.898, 16.299], [8.008, 2.816, 15.146], [5.834, 1.136, 15.521], [2.945, 8.976, 18.896], [5.675, 3.369, 13.737], [8.873, 2.368, 17.378], [10.302, 9.491, 15.303], [5.535, 9.026, 14.858]]}, "structure_after_r2SCAN": {"cell_angstrom": [10.5, 10.5, 30.0], "elements": "Si O Si O O O O O O Si O O O O Si Si O Si O Si O O O O Si O Si Si O O Si O O Si Si Si O O O Si O Si O O O Si Si Si Si O O O O O O O O O O O Si Si O O Si O O Si O O O O O O O Hf Hf O O Hf O O O Hf O O Hf O Hf O O Hf O Hf O O Hf Hf O O Hf O O Hf O O O O Hf Hf Hf O O O O O Hf O Hf O O O O O O O O Hf Hf O O O Hf Hf Hf O O O O O O Hf Hf O O O Mo O O O O O O O Mo O O Pr Pr Mo Mo O O O O O O Pr Pr O", "tags": "00010100001101010001111001111001111101100101001000011001000111011110001111212111112121212121211111221211212122221112212222211211122122121222122211111111111111111111111111", "positions_angstrom": [[9.522, 5.212, 6.348], [1.116, 10.161, 7.558], [8.882, 2.516, 6.341], [10.091, 9.812, 12.941], [2.77, 6.05, 5.515], [1.556, 5.942, 17.152], [8.828, 3.955, 5.564], [6.67, 3.954, 8.914], [2.35, 8.626, 5.633], [1.227, 9.735, 5.968], [0.59, 7.523, 12.296], [9.588, 5.183, 12.485], [7.623, 1.512, 6.074], [4.395, 8.2, 10.071], [9.323, 7.994, 6.287], [3.401, 4.419, 9.082], [2.025, 3.406, 5.253], [4.542, 7.228, 8.798], [2.175, 1.933, 7.304], [2.906, 0.354, 11.054], [8.322, 2.815, 12.289], [0.789, 1.828, 9.47], [2.579, 1.897, 11.431], [5.944, 7.46, 7.98], [6.15, 8.318, 6.6], [4.384, 10.457, 11.539], [9.775, 6.675, 11.909], [9.772, 7.952, 9.407], [2.812, 0.267, 9.421], [8.635, 5.38, 7.715], [1.447, 2.0, 5.846], [6.259, 9.959, 9.922], [6.318, 2.156, 10.762], [5.253, 9.245, 10.948], [9.424, 3.834, 11.639], [1.479, 2.773, 10.628], [1.71, 0.561, 5.125], [4.277, 3.1, 9.384], [6.018, 8.494, 12.143], [3.375, 7.465, 6.084], [9.518, 6.581, 5.505], [7.559, 1.545, 11.572], [7.717, 8.217, 6.18], [4.283, 5.739, 9.406], [3.365, 7.484, 7.709], [2.111, 4.739, 6.229], [0.521, 9.127, 11.857], [8.258, 4.146, 8.69], [6.875, 0.624, 7.24], [3.033, 4.495, 7.524], [9.944, 7.774, 7.794], [8.461, 0.581, 10.653], [0.336, 3.105, 11.686], [5.924, 9.937, 6.692], [8.842, 2.826, 7.939], [8.269, 8.469, 9.702], [4.935, 7.755, 5.628], [0.576, 4.932, 6.727], [10.242, 9.147, 5.599], [0.173, 9.053, 10.21], [7.824, 9.991, 9.614], [5.804, 2.668, 9.328], [5.98, 1.523, 8.232], [9.848, 6.582, 10.267], [5.136, 10.332, 15.563], [8.938, 4.129, 10.14], [6.477, 6.53, 14.216], [1.67, 0.915, 8.456], [10.326, 1.927, 5.969], [8.086, 10.448, 8.085], [2.083, 4.154, 10.002], [1.98, 9.809, 11.833], [5.11, 8.994, 20.536], [1.823, 8.583, 16.004], [1.673, 4.731, 24.663], [1.658, 10.471, 19.283], [8.678, 6.176, 23.133], [1.632, 1.207, 20.927], [0.866, 1.206, 14.714], [10.466, 7.911, 20.58], [7.373, 3.801, 18.613], [5.297, 1.152, 20.965], [6.921, 2.341, 22.657], [10.388, 2.614, 20.579], [1.666, 2.288, 24.6], [8.681, 8.945, 20.723], [3.422, 3.584, 24.239], [1.707, 6.436, 21.028], [6.923, 3.591, 24.243], [10.351, 3.964, 18.795], [5.176, 9.982, 24.659], [3.438, 2.592, 20.484], [10.42, 7.583, 22.642], [3.401, 7.812, 20.563], [8.67, 1.168, 20.948], [7.081, 6.56, 18.912], [2.961, 7.617, 17.224], [5.274, 10.493, 19.203], [6.926, 10.31, 22.846], [8.679, 9.988, 24.657], [8.743, 10.357, 19.203], [3.426, 5.055, 22.847], [3.67, 0.242, 15.001], [6.905, 7.801, 20.545], [10.423, 10.31, 22.836], [3.156, 3.86, 18.901], [3.421, 2.334, 22.651], [5.246, 3.613, 20.509], [5.176, 0.925, 23.137], [10.426, 8.837, 24.225], [1.674, 0.922, 23.124], [10.415, 2.337, 22.646], [1.728, 9.018, 20.81], [6.98, 1.199, 18.937], [8.575, 6.439, 21.016], [8.674, 2.295, 24.609], [5.176, 6.173, 23.136], [8.683, 3.766, 20.797], [3.427, 8.836, 24.229], [6.936, 7.589, 22.651], [3.43, 7.582, 22.647], [3.428, 10.306, 22.839], [5.17, 4.734, 24.667], [3.167, 6.498, 19.015], [7.01, 9.152, 18.883], [1.676, 7.54, 24.595], [8.889, 5.928, 17.112], [1.602, 5.131, 19.371], [8.708, 5.268, 19.337], [8.686, 7.545, 24.608], [6.925, 5.061, 22.854], [10.425, 6.464, 19.219], [8.674, 0.929, 23.131], [1.675, 6.168, 23.129], [6.977, 2.559, 20.49], [5.169, 2.291, 24.613], [8.235, 8.43, 14.925], [5.181, 7.541, 24.606], [8.675, 4.739, 24.664], [10.425, 5.055, 22.843], [5.172, 6.492, 20.911], [6.931, 8.838, 24.235], [10.421, 3.585, 24.235], [1.677, 9.982, 24.65], [8.418, 7.436, 12.423], [3.523, 1.077, 19.128], [7.085, 7.971, 13.606], [7.022, 0.867, 12.951], [1.59, 3.73, 20.837], [10.417, 6.675, 14.917], [8.911, 0.112, 17.05], [5.19, 9.919, 17.11], [4.801, 6.939, 16.902], [10.503, 9.248, 18.963], [10.46, 5.623, 16.267], [1.69, 0.641, 17.236], [10.322, 1.328, 19.01], [5.147, 5.124, 18.769], [6.843, 7.938, 16.908], [2.295, 1.31, 15.715], [6.753, 2.293, 14.194], [10.43, 3.935, 15.826], [2.815, 2.912, 15.891], [8.012, 3.053, 15.106], [5.968, 1.267, 15.476], [3.136, 9.015, 18.702], [5.693, 3.467, 13.644], [9.001, 2.475, 17.242], [10.364, 9.506, 15.279], [5.833, 9.15, 14.733]]}, "notes_on_the_results": {"known_limit": "Where our DFT code holds a lanthanide's 4f shell in the core, it uses pslibrary's PAW files with an added f projector. That projector was set by agreement with VASP, so a repeat in VASP isn't wholly independent. "}, "run_times": ["melt and quench of 2 cells with the learned potential PET-MAD, 64 runs (170 atoms): 4,188 to 8,327 s each on 4 vCPUs (AMD EPYC).", "r²SCAN relaxation in our DFT code, 128 runs (170 atoms): 178 to 1,289 s each on 16 vCPUs (AMD EPYC, Intel Xeon).", "HSE06 single point in our DFT code, 4 runs (170 atoms): 519 to 1,327 s each on 16 vCPUs (AMD EPYC, Intel Xeon)."]}